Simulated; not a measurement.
{"formula": "Zr2Pd2SnGe", "space_group": "Pm", "property": "Mössbauer parameters", "of": {"nucleus": "119Sn"}, "method": {"name": "r²SCAN", "program": "dft", "known_error": "In our tests its isomer shifts missed 27 measured ones by 0.12 mm/s on average, and its splittings were typically a quarter off, and too large for tin(II)."}, "notes": ["The parameters are for atoms at rest. Velocities are for the γ ray of 23.87 keV. The splitting has the sign of eQVzz, for the excited level's tabulated quadrupole moment Q of −132 mb (Stone, IAEA, INDC(NDS)-0833, 2021). A site's number counts its element's sites in the structure's order.", "The isomer shift is against CaSnO₃ or SnO₂, from the density at the nucleus by a straight line that is fitted to the measured shifts of 27 sites. How well it ranks similar crystals hasn't been tested.", "Spin–orbit coupling is left out, which can move the gradients at and beside Sn. In our tests it moved some heavy elements' by next to nothing, and Bi's in Bi₂Se₃ by over half.", "Where the asymmetry is near 1, the signs and Vzz's axis say little.", "The remaining notes are on the crystal's structure and ground state.", "In an intermetallic compound, boride, carbide or silicide of a transition metal, the gap in r²SCAN can be too wide as well as too narrow."], "values": {"sites": {"Sn1": {"isomer_shift_mm_per_s": 1.56, "quadrupole_splitting_mm_per_s": 0.04, "Vzz_1e21_V_per_m2": -0.44, "asymmetry": 0.95, "Vzz_axis": "at 61° to its shortest bond (to Pd)"}, "Sn2": {"isomer_shift_mm_per_s": 1.56, "quadrupole_splitting_mm_per_s": -0.18, "Vzz_1e21_V_per_m2": 1.99, "asymmetry": 0.87, "Vzz_axis": "at 63° to its shortest bond (to Pd)"}, "Sn3": {"isomer_shift_mm_per_s": 1.56, "quadrupole_splitting_mm_per_s": -0.13, "Vzz_1e21_V_per_m2": 1.49, "asymmetry": 0.39, "Vzz_axis": "at 85° to its shortest bond (to Pd)"}, "Sn4": {"isomer_shift_mm_per_s": 1.55, "quadrupole_splitting_mm_per_s": 0.11, "Vzz_1e21_V_per_m2": -1.2, "asymmetry": 0.85, "Vzz_axis": "along b"}}, "mean_isomer_shift_mm_per_s": 1.56}, "structure": {"cell": {"a": 10.823, "b": 4.418, "c": 10.827, "beta": 109.5}, "sites": [["Zr", "1a", 0, 0, 0], ["Zr", "1a", 0.2431, 0, 0.7516], ["Zr", "1a", 0.493, 0, 0.4883], ["Zr", "1a", 0.7481, 0, 0.247], ["Zr", "1b", 0.1201, 0.5, 0.3653], ["Zr", "1b", 0.3687, 0.5, 0.1227], ["Zr", "1b", 0.6269, 0.5, 0.8771], ["Zr", "1b", 0.8685, 0.5, 0.6212], ["Pd", "1a", 0.2431, 0, 0.9991], ["Pd", "1a", 0.4964, 0, 0.7467], ["Pd", "1a", 0.7402, 0, 0.4911], ["Pd", "1a", 0.9966, 0, 0.2426], ["Pd", "1b", 0.1197, 0.5, 0.6264], ["Pd", "1b", 0.3689, 0.5, 0.3655], ["Pd", "1b", 0.6263, 0.5, 0.1281], ["Pd", "1b", 0.8782, 0.5, 0.8777], ["Sn", "1a", 0.4967, 0, 0.9983], ["Sn", "1a", 0.7467, 0, 0.7469], ["Sn", "1a", 0.996, 0, 0.4962], ["Sn", "1b", 0.3704, 0.5, 0.6211], ["Ge", "1a", 0.2452, 0, 0.2455], ["Ge", "1b", 0.1212, 0.5, 0.8733], ["Ge", "1b", 0.6201, 0.5, 0.3704], ["Ge", "1b", 0.8725, 0.5, 0.1223]], "relaxed_in": "r²SCAN", "starting_structure": "a calculated one from the Open Quantum Materials Database"}, "ground_state": {"method": "r²SCAN", "program": "dft", "energy_above_hull_meV_per_atom": 64, "magnetic_order": "none"}, "notes_on_the_results": {"notes": ["By Löwdin's projections, Sn2's valence shell holds 1.36 s and 3.21 p electrons, of which the p orbital along the axis of Vzz holds 1.07 electrons, and the two across it 1.07 each on average; Sn3's valence shell holds 1.36 s and 3.22 p electrons, of which the p orbital along the axis of Vzz holds 1.06 electrons, and the two across it 1.08 each on average; Sn4's valence shell holds 1.37 s and 3.21 p electrons, of which the p orbital along the axis of Vzz holds 1.07 electrons, and the two across it 1.07 each on average. These counts move charge from anions to cations, so they compare only between sites with like neighbours, and to about 0.03 electron. In our tests an imbalance of under 0.2 electron followed the gradient poorly. In a few test crystals an s electron was worth about +3.6 mm/s of shift, and a p electron −0.4."]}, "run_times": {"this_property": ["r²SCAN single point with electric field gradients (24 atoms, 84 k-points): 55 s on 16 vCPUs (Intel Xeon).", "r²SCAN single point (24 atoms, 84 k-points): 56 s on 16 vCPUs (Intel Xeon).", "Together these used 30 vCPU-minutes."]}}